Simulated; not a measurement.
{"formula": "TiSiO4", "space_group": "F-43m", "property": "point defect", "of": {"defect": "Si on Ti's site"}, "method": {"name": "r²SCAN supercell at one k-point, searched from several starting structures in PBEsol, corrected for its size, and set against HSE06's band edges", "program": "VASP 6.6.1, with our DFT code for the band edges and the permittivity, our DFT code for the search for higher spins, and pydefect 0.10.1 for the correction"}, "notes": ["An electron that might trap itself beside it wasn't sought. Only the nearest neighbours are listed, so longer bonds may be left out. In such a compound of Ti, HSE06's gap may be too wide as well as too narrow, and the levels' depths err with it. The edges' error also passes into the formation energies of charged states, and of those with a shallow or localised carrier.", "The remaining notes are on the crystal's structure and ground state.", "In a wide-gap oxide of Ti, V, Nb, Ta, Mo or W, the gap in r²SCAN is typically 0 to 15% below the measured edge of absorption, by our tests."], "caution": "Some of these results are doubtful; see the notes after them.", "structure": {"cell": {"a": 7.89}, "sites": [["Ti", "4a", 0, 0, 0], ["Si", "4c", 0.25, 0.25, 0.25], ["O", "16e", 0.1316, 0.1316, 0.1316]], "relaxed_in": "r²SCAN", "starting_structure": "a calculated one from the Alexandria database"}, "values": {"host_band_gap_eV": 5.86, "stable_charges": null, "transition_levels": null, "formation_energy_with_fermi_level_at_valence_band_top_eV": {"0": -0.01}, "formation_energy_with_fermi_level_in_mid_gap_eV": -0.01, "growth_for_these_energies": {"favours_the_defect": "most", "chemical_potentials_from_elements_at_0_K_eV": {"Si": -6.86, "Ti": -7.78}, "in_equilibrium_with": ["the phases into which the crystal would decompose, in its place", "solid SiO₂ from the Materials Project", "solid TiO₂ from the Materials Project"]}}, "ground_state": {"method": "r²SCAN", "program": "our DFT code", "energy_above_hull_meV_per_atom": 85, "magnetic_order": "none"}, "notes_on_the_results": {"notes": ["Charges from +2 to −2 were calculated, in a supercell of 48 atoms whose images lie 11.2 Å apart. There, at one mean-value k-point, away from Γ, VASP relaxed 17 defect structures with PBEsol, and then, with r²SCAN, the best at each charge that the defect held. A relaxation stops, often at its first step in the second functional, once it is predicted to gain under 4 meV more in the first or 8 meV in the second, and that gain is counted. One that runs out of steps may have up to 50 meV left. The size correction (after Kumagai and Oba) uses a static permittivity of 4.7.", "Aligned by the mean electrostatic potential, HSE06's valence-band top lies 0.76 eV below r²SCAN's, and its conduction-band bottom 0.55 eV above r²SCAN's, whose gap is 4.55 eV with the supercell's settings. Unless it is said below, a deep level stays put while those edges move, so its depth changes by that edge's shift.", "It isn't known whether the defect can turn negative.", "At a charge of 0, it has 4 O at 1.64 Å, where Ti had 4 O at 1.80 Å. At a charge of +1 the defect has the localised hole. 72% of its orbital is on one O, with 12% in all on two more O nearby. The first O's 2 bonds to Si, of 1.64 Å, lengthen by 0.12 Å.", "These energies put the crystal 85 meV per atom above its competing phases of other formulas, so it is taken as level with them, which narrows the chemical potentials' range or fixes them.", "Where a closed shell's last filled and first empty orbitals lay close in energy and were at least partly localised, our DFT code relaxed it in r²SCAN both without spin and as a triplet. For the charge of −2, where they lay 0.04 eV apart, the triplet was then relaxed in VASP too, and there it lies 0.82 eV lower than the closed shell once the spread carriers have moved with the band edges (0.27 eV lower before), and so takes its place. No state with opposed spins and no net moment was sought.", "The following capture's numbers are only for information, and aren't settled, since the energy of one of its two charges isn't. At a charge of +1 the defect can capture an electron from the conduction-band bottom, which frees 5.30 eV. The atoms then move, by 1.2 amu^½ Å in mass-weighted distance, and give 1.26 eV to phonons, so the emission peaks at 4.04 eV. Of that relaxation, 0.37 eV is the correction for the cell's size, mostly for the ions' polarisation beyond it. The motion and its forces are only those within the cell. By the forces that set off that motion, the phonons' mean energy is 89 meV, and so the Huang–Rhys factor is 14. That makes the band 0.79 eV wide at half its height in the cold, and 0.81 eV at 300 K. The two states' parabolas cross 3.2 eV up, which is the classical barrier to capture without light. Any error in HSE06's gap passes into these energies.", "This method gives each carrier all of its band edge's move from r²SCAN to HSE06, or none of it, though a carrier may really take a part. Carriers in a wide orbital are given all of it, which raises the calculated state by 0.5 eV at a charge of −1 and 0.5 eV at −2, and may be too much. So the energy at a charge of −1 or −2 turns on that, and isn't settled. That leaves the list of stable charges unsettled.", "A hole traps itself beside it by 0.56 eV, and in the perfect crystal by 0.41 eV, so the defect hardly binds it, and the energy and levels at a charge of +1 aren't counted.", "These numbers aren't settled, and are only for information. The charges that came out stable are +1 and 0. With the Fermi level at the valence-band top, the formation energy came out at 2.69 eV at a charge of +2, −0.56 eV at +1, 5.92 eV at −1 and 11.76 eV at −2. A localised carrier's energy is from an orbital of the distorted cell without it, and moves with its band edge from r²SCAN to HSE06. Counted from the valence-band top, the runs put the level (+1/0) at 0.56 eV.", "O₂ is taken as no richer than at 1000 K and 1 bar, and all else is at 0 K. No growth is in equilibrium with so unstable a crystal. Its own atoms' chemical potentials are on average 0.08 eV higher than those that are used, and one element's may be many times that, which would shift the formation energies, but not the levels. When neutral it costs about nothing, so it mixes freely with the host."], "on_the_method": {"known_error": "This sort of defect wasn't checked systematically, but donors' levels deeper than 0.1 eV were 0.4 eV from measured ones on average, and anion vacancies' 0.6 eV; formation energies were 0.5 eV off for Schottky and Frenkel pairs, nearly all in halides, and a like calculation of neutral oxygen vacancies was 0.8 eV off."}}, "run_times": {"this_property": ["Our DFT code, r²SCAN single point (6 atoms, 4×4×4 k-mesh): 4 s on 4 vCPUs (AMD EPYC).", "Our DFT code, HSE06 single point (6 atoms, 4×4×4 k-mesh): 13 s on 16 vCPUs (AMD EPYC).", "Our DFT code, r²SCAN single point with band energies (6 atoms, 6×6×6 k-mesh, bands at 4 k-points): 5 s on 4 vCPUs (AMD EPYC).", "Our DFT code, r²SCAN DFPT Γ-point phonons, permittivity and Born charges with their ground state (6 atoms, 4×4×4 k-mesh, further k-points of its own for the field's response): 20 s on 4 vCPUs (AMD EPYC).", "pydefect, finite-size charge corrections, 21 runs: 2 to 3 s each on 4 vCPUs (AMD EPYC), summing to 46 s.", "Our DFT code, r²SCAN relaxation of a supercell's atoms, to compare its spins, 2 runs (48 atoms, 1 k-point): 47 s (2 steps) and 2.3 min (spin-polarised, 3 steps) on 4 vCPUs (Intel Xeon).", "Its runs, timed or not, include those on the perfect crystal, and any on an element, but not those behind its hull of competing phases."]}}